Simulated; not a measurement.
{"material": "amorphous Ta₄₇Si₂₅La₁₉Hf₉ oxide", "family": "amorphous high-κ oxides", "design": {"base": "Ta", "second": "Si", "second_percent": 25, "third": "La", "third_percent": 19, "fourth": "Hf", "fourth_percent": 9, "nitrogen": 0}, "nominal_atomic_percent": {"Hf": 2.87, "La": 6.05, "O": 68.15, "Si": 7.96, "Ta": 14.97}, "method": "One cell of this glass, which learned potentials quenched from the melt and DFT then relaxed. One cell's values scatter about the glass's. Springs kept the hot anions from pairing. So fast a quench leaves more disorder than a real glass has, and the composition may really crystallise or unmix. VASP then calculated the cells in r²SCAN+rVV10 at one k-point, without spin. A cell counts as relaxed if no force is over 0.15 eV/Å. A learned potential proposes how the ions follow a strain or a field, and directions in which it slides are pinned. That can leave one cell's modulus a fifth too high. The moduli are Voigt's averages, an upper bound. Neighbours are counted within 1.32 times the cation's usual distance to its three nearest anions, and their means are over the cations. The mean bond length averages each kind of bond's median. The formation energy is from the elements' crystals and molecules, whose runs had their own cutoff and k-meshes, with no correction. The electrons' responses are plain r²SCAN's. The spectrum is of independent electrons on a finer mesh, with the empty bands raised by HSE06's shift. Tauc's line is fitted where α is 30,000 to 200,000 per cm, and no gap is given where it ends well below the cells' lowest transitions. The index is at 633 nm, from ε∞ in a finite field, with that spectrum's dispersion.", "check_against_measurements": {"summary": "Against measurements on dense films and bulk glasses of oxides and oxynitrides, this method's mean error, and its root-mean-square error in a change, were: density 1% low and 5% (45 cases); Young's modulus 18% low and 21% (29 cases); index 1% high and 3% (34 cases); dielectric constant κ 3% low and 37% (76 cases); Tauc gap 13% low and 23% (31 cases, and 1 with no value). Over amorphous materials of all sorts, they were 1% high and 2% for 50 bond lengths, and 1% high and 13% for 53 coordination numbers. No formation energy or thermal conductivity was compared.", "properties": {"density": {"bar": "met", "least_change_taken_as_resolved": "12%"}, "Young's modulus": {"bar": "missed, with an error in a change of 21% (23% among films), against a bar of 11% and 64% for predicting no change", "least_change_taken_as_resolved": "26%"}, "refractive index": {"bar": "missed, with an error in a change of 4.1% among films, against a bar of 3.5% and 19% for predicting no change", "least_change_taken_as_resolved": "7%"}, "dielectric constant κ": {"bar": "missed, with an error in a change of 37% (45% among films), against a bar of 15% and 90% for predicting no change", "least_change_taken_as_resolved": "57%"}, "Tauc gap": {"bar": "missed, with an error in a change of 23%, against a bar of 9% and 39% for predicting no change", "least_change_taken_as_resolved": "26%"}, "mean bond length": {"bar": "missed, with an error in a change of 2.7% among films, against a bar of 2% and 22% for predicting no change", "least_change_taken_as_resolved": "4%"}, "mean coordination number": {"bar": "missed, with an error in a change of 13% (15% among films), against a bar of 10% and 69% for predicting no change", "least_change_taken_as_resolved": "17%"}}}, "atoms_in_the_cell": {"Hf": 3, "La": 6, "O": 71, "Si": 8, "Ta": 16}, "density_g_per_cm3": 5.865, "youngs_modulus_gpa": 56.47, "mean_coordination": 5.333, "mean_bond_length_angstrom": 2.024, "formation_energy_ev_per_atom": -3.176, "static_dielectric_constant": 11.969, "refractive_index": 1.876, "tauc_gap_ev": 5.139, "bulk_modulus_gpa": 39.424, "shear_modulus_gpa": 22.386, "electronic_dielectric_constant": 3.413, "hse06_gap_between_levels_at_gamma_ev": 5.021, "failures": [], "structure_from_the_learned_potential": {"cubic_cell_side_angstrom": 11.743, "positions_angstrom": {"Hf": [[8.514, 1.076, 2.158], [2.091, 7.882, 2.862], [10.165, 4.592, 8.62]], "La": [[8.516, 5.769, 5.402], [2.156, 9.544, 7.288], [1.129, 5.066, 11.277], [5.273, 8.921, 3.841], [1.726, 2.324, 6.319], [9.092, 4.587, 1.577]], "O": [[5.8, 0.034, 9.763], [8.514, 9.195, 11.167], [9.152, 3.869, 6.767], [3.788, 5.77, 6.808], [1.126, 5.042, 6.631], [3.999, 1.972, 6.153], [9.687, 9.885, 1.954], [1.744, 0.248, 0.158], [0.718, 2.448, 4.188], [2.562, 11.57, 3.105], [6.382, 5.787, 8.093], [7.525, 5.099, 3.127], [3.462, 9.17, 2.227], [3.568, 10.047, 11.324], [2.94, 4.698, 9.444], [4.298, 0.271, 1.141], [7.934, 10.196, 8.889], [9.968, 2.596, 2.85], [11.487, 5.257, 1.521], [4.926, 5.524, 2.436], [6.549, 6.263, 10.688], [6.299, 6.934, 4.398], [1.393, 7.759, 8.77], [1.564, 11.654, 5.703], [8.17, 1.41, 7.183], [1.244, 2.176, 8.552], [7.349, 2.609, 1.789], [4.342, 7.022, 9.538], [4.149, 9.855, 8.444], [2.499, 6.461, 1.437], [1.012, 9.764, 1.547], [10.42, 3.594, 10.86], [9.599, 1.164, 0.511], [11.689, 7.71, 2.594], [6.722, 10.587, 4.463], [6.084, 8.82, 10.391], [8.408, 7.941, 6.091], [4.728, 7.224, 0.445], [8.541, 5.063, 9.568], [1.577, 7.436, 6.177], [5.758, 4.484, 4.847], [5.121, 3.696, 9.13], [10.584, 1.755, 6.003], [4.6, 2.302, 2.96], [11.372, 0.701, 10.204], [6.851, 8.704, 1.975], [11.344, 11.672, 3.219], [3.77, 4.698, 0.144], [10.139, 5.697, 3.712], [1.107, 5.906, 3.811], [9.009, 6.888, 1.174], [0.092, 5.488, 9.228], [6.828, 0.129, 1.761], [8.869, 0.653, 4.132], [11.184, 8.635, 7.223], [8.25, 1.301, 9.807], [1.256, 9.526, 4.113], [10.374, 9.196, 4.445], [6.278, 11.611, 7.02], [2.112, 11.284, 9.173], [6.435, 1.744, 4.904], [3.118, 4.05, 4.831], [3.332, 7.14, 4.226], [8.91, 10.842, 6.373], [10.285, 6.105, 7.281], [1.966, 2.871, 11.083], [8.058, 7.613, 9.063], [10.223, 2.504, 8.505], [3.536, 10.027, 5.198], [3.6, 1.35, 9.95], [5.294, 2.558, 11.693]], "Si": [[7.629, 8.946, 9.857], [11.482, 6.085, 2.923], [2.294, 10.812, 4.519], [6.06, 5.559, 3.614], [7.402, 6.132, 9.299], [4.016, 5.936, 1.155], [9.485, 2.32, 7.058], [5.363, 7.399, 10.739]], "Ta": [[8.47, 8.616, 1.222], [4.844, 2.814, 4.777], [7.432, 0.161, 5.434], [5.597, 1.575, 1.519], [9.928, 1.809, 10.537], [2.391, 5.748, 5.325], [7.228, 0.163, 8.605], [11.389, 9.804, 2.868], [2.745, 10.873, 1.266], [3.973, 11.018, 9.806], [10.905, 1.572, 4.09], [0.402, 6.78, 7.587], [1.502, 1.178, 10.071], [3.908, 3.202, 10.52], [9.719, 9.176, 6.16], [4.442, 5.438, 8.477]]}}, "structure_relaxed_by_dft": {"cubic_cell_side_angstrom": 11.678, "positions_angstrom": {"Hf": [[8.51, 0.978, 2.149], [2.026, 7.87, 2.814], [10.146, 4.56, 8.632]], "La": [[8.394, 5.759, 5.424], [2.091, 9.541, 7.238], [1.126, 4.959, 11.277], [5.213, 8.87, 3.889], [1.684, 2.397, 6.289], [9.01, 4.543, 1.543]], "O": [[5.793, 0.0, 9.719], [8.427, 9.202, 11.165], [9.129, 3.911, 6.771], [3.805, 5.717, 6.719], [1.115, 5.025, 6.595], [3.944, 1.954, 6.104], [9.55, 9.922, 2.0], [1.709, 0.203, 0.136], [0.732, 2.535, 4.127], [2.576, 11.527, 3.048], [6.431, 5.749, 8.028], [7.463, 5.084, 3.084], [3.465, 9.109, 2.217], [3.515, 9.892, 11.233], [2.968, 4.622, 9.343], [4.3, 0.232, 1.031], [7.904, 10.123, 8.823], [9.917, 2.591, 2.796], [11.379, 5.238, 1.536], [4.854, 5.489, 2.441], [6.478, 6.203, 10.635], [6.218, 6.862, 4.434], [1.394, 7.772, 8.768], [1.484, 0.001, 5.615], [8.077, 1.478, 7.095], [1.204, 2.175, 8.513], [7.343, 2.535, 1.78], [4.315, 6.97, 9.435], [4.134, 9.778, 8.347], [2.441, 6.401, 1.426], [1.027, 9.643, 1.551], [10.454, 3.545, 10.801], [9.585, 1.121, 0.504], [11.547, 7.693, 2.6], [6.827, 10.425, 4.452], [6.028, 8.773, 10.312], [8.374, 7.93, 6.11], [4.656, 7.181, 0.43], [8.527, 5.007, 9.618], [1.591, 7.41, 6.179], [5.757, 4.396, 4.817], [5.163, 3.639, 9.034], [10.555, 1.813, 5.964], [4.526, 2.28, 2.862], [11.303, 0.612, 10.1], [6.716, 8.606, 1.99], [11.309, 11.652, 3.131], [3.756, 4.645, 0.128], [10.041, 5.669, 3.751], [1.071, 5.915, 3.797], [8.957, 6.894, 1.212], [0.158, 5.444, 9.204], [6.812, 0.069, 1.743], [8.864, 0.681, 4.146], [11.161, 8.642, 7.207], [8.215, 1.274, 9.752], [1.237, 9.507, 4.098], [10.318, 9.23, 4.459], [6.218, 11.54, 6.958], [2.109, 11.193, 9.106], [6.335, 1.646, 4.765], [3.1, 4.047, 4.744], [3.288, 7.154, 4.203], [8.885, 10.857, 6.444], [10.223, 6.132, 7.354], [2.004, 2.8, 11.026], [8.069, 7.558, 9.092], [10.157, 2.476, 8.465], [3.497, 10.051, 5.191], [3.604, 1.308, 9.843], [5.341, 2.533, 11.583]], "Si": [[7.592, 8.909, 9.829], [11.36, 6.069, 2.938], [2.257, 10.813, 4.475], [6.003, 5.508, 3.6], [7.398, 6.081, 9.286], [3.966, 5.889, 1.141], [9.427, 2.343, 7.008], [5.301, 7.355, 10.664]], "Ta": [[8.358, 8.602, 1.274], [4.762, 2.777, 4.693], [7.394, 0.163, 5.396], [5.596, 1.541, 1.481], [9.902, 1.764, 10.46], [2.383, 5.747, 5.28], [7.195, 0.161, 8.53], [11.291, 9.771, 2.849], [2.756, 10.777, 1.228], [3.974, 10.904, 9.744], [10.879, 1.605, 4.045], [0.413, 6.761, 7.602], [1.493, 1.139, 10.014], [3.936, 3.148, 10.423], [9.67, 9.183, 6.185], [4.474, 5.382, 8.389]]}}, "run_times": ["melt and quench on the learned potential PET-MAD-S 1.6 (with VASP's single points, to correct its pressure), 6 runs (97 to 104 atoms): 6,870 to 7,899 s each on 4 vCPUs (AMD EPYC).", "r²SCAN+rVV10 relaxation in VASP, 6 runs (97 to 104 atoms): 401 to 9,302 s each on 16 vCPUs (AMD EPYC, Intel Xeon).", "r²SCAN response to a field in VASP, 3 runs (97 to 104 atoms): 1,597 to 3,121 s each on 16 vCPUs (AMD EPYC, Intel Xeon).", "r²SCAN+rVV10 force constants in VASP, 3 runs (97 to 104 atoms): 607 to 1,466 s each on 16 vCPUs (AMD EPYC, Intel Xeon).", "r²SCAN+rVV10 elastic constants in VASP, 5 runs (97 to 104 atoms): 824 to 2,221 s each on 16 vCPUs (AMD EPYC, Intel Xeon).", "HSE06 levels in VASP, 3 runs (97 to 104 atoms): 121 to 546 s each on 16 vCPUs (AMD EPYC).", "r²SCAN optical spectrum in VASP, 3 runs (97 to 104 atoms): 526 to 1,109 s each on 16 vCPUs (AMD EPYC)."]}